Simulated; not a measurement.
{"material": "amorphous Ta₅₉Nb₂₂Zr₁₀Ga₉ oxide", "family": "optical oxide films and glasses", "design": {"base": "Ta", "second": "Nb", "second_percent": 22, "third": "Zr", "third_percent": 10, "fourth": "Ga", "fourth_percent": 9}, "nominal_atomic_percent": {"Ga": 2.68, "Nb": 6.55, "O": 70.24, "Ta": 17.56, "Zr": 2.98}, "method": "The learned potential PET-MAD-S 1.6 cooled 6 melts of about 100 atoms (starting temperature 3900 to 4400 K) at 85 to 98 K/ps, with its pressure corrected to DFT's, to 45% of their starting temperature, and then to 300 K in a few ps. r²SCAN+rVV10 then relaxed each glass's atoms and volume at 0 K. Springs kept the hot anions from pairing. So fast a quench leaves more disorder than a real glass has, and the composition may really crystallise or unmix. VASP then calculated the cells in r²SCAN+rVV10 at one k-point, without spin. A cell counts as relaxed if no force is over 0.15 eV/Å. A learned potential proposes how the ions follow a strain or a field, and directions in which it slides are pinned. That can leave one cell's modulus a fifth too high. The moduli are Voigt's averages, an upper bound. Neighbours are counted within 1.32 times the cation's usual distance to its three nearest anions, and their means are over the cations. The mean bond length averages each kind of bond's median. The formation energy is from the elements' crystals and molecules, whose runs had their own cutoff and k-meshes, with no correction. The electrons' responses are plain r²SCAN's. The spectrum is of independent electrons on a finer mesh, with the empty bands raised by HSE06's shift. Tauc's line is fitted where α is 30,000 to 200,000 per cm, and no gap is given where it ends well below the cells' lowest transitions. The index is at 633 nm, from ε∞ in a finite field, with that spectrum's dispersion.", "check_against_measurements": {"summary": "Against measurements on dense films and bulk glasses of oxides and oxynitrides, this method's mean error, and its root-mean-square error in a change, were: density 1% low and 5% (45 cases); Young's modulus 18% low and 21% (29 cases); index 1% high and 3% (34 cases); dielectric constant κ 3% low and 37% (76 cases); Tauc gap 13% low and 23% (31 cases, and 1 with no value). Over amorphous materials of all sorts, they were 1% high and 2% for 50 bond lengths, and 1% high and 13% for 53 coordination numbers. No formation energy or thermal conductivity was compared.", "properties": {"density": {"bar": "met", "least_change_taken_as_resolved": "12%"}, "Young's modulus": {"bar": "missed, with an error in a change of 21% (23% among films), against a bar of 11% and 64% for predicting no change", "least_change_taken_as_resolved": "26%"}, "refractive index": {"bar": "missed, with an error in a change of 4.1% among films, against a bar of 3.5% and 19% for predicting no change", "least_change_taken_as_resolved": "7%"}, "dielectric constant κ": {"bar": "missed, with an error in a change of 37% (45% among films), against a bar of 15% and 90% for predicting no change", "least_change_taken_as_resolved": "57%"}, "Tauc gap": {"bar": "missed, with an error in a change of 23%, against a bar of 9% and 39% for predicting no change", "least_change_taken_as_resolved": "26%"}, "mean bond length": {"bar": "missed, with an error in a change of 2.7% among films, against a bar of 2% and 22% for predicting no change", "least_change_taken_as_resolved": "4%"}, "mean coordination number": {"bar": "missed, with an error in a change of 13% (15% among films), against a bar of 10% and 69% for predicting no change", "least_change_taken_as_resolved": "17%"}}}, "density_g_per_cm3": {"mean": 6.374, "standard_error": 0.137, "cells": 6}, "youngs_modulus_gpa": {"mean": 87.52, "standard_error": 4.319, "cells": 6}, "refractive_index": {"mean": 2.071, "standard_error": 0.022, "cells": 4}, "static_dielectric_constant": {"mean": 17.73, "standard_error": 1.182, "cells": 4}, "tauc_gap_ev": {"mean": 4.564, "standard_error": 0.071, "cells": 4}, "mean_coordination": {"mean": 5.59, "standard_error": 0.053, "cells": 6}, "mean_bond_length_angstrom": {"mean": 1.977, "standard_error": 0.004, "cells": 6}, "formation_energy_ev_per_atom": {"mean": -2.963, "standard_error": 0.008, "cells": 6}, "reuss_lower_bound_on_youngs_modulus_gpa": 74.593, "neighbours": {"Ga": {"O": {"number": 4.562, "median_distance_angstrom": 1.893}}, "Nb": {"O": {"number": 5.718, "median_distance_angstrom": 1.979}}, "O": {"Ga": {"number": 0.174, "median_distance_angstrom": 1.893}, "Nb": {"number": 0.531, "median_distance_angstrom": 1.979}, "Ta": {"number": 1.4, "median_distance_angstrom": 1.961}, "Zr": {"number": 0.264, "median_distance_angstrom": 2.115}}, "Ta": {"O": {"number": 5.6, "median_distance_angstrom": 1.961}}, "Zr": {"O": {"number": 6.167, "median_distance_angstrom": 2.115}}}, "spectrum": {"note": "Near and below the gap it includes the defect states that so fast a quench leaves.", "photon_energy_ev": [3.6, 4.1, 4.6, 5.1, 5.6, 6.1, 6.6, 7.1, 7.6], "epsilon_2": [0.0, 0.0, 0.083, 0.881, 2.786, 4.307, 5.029, 5.167, 4.911]}, "notes_on_the_results": {"remarks": ["HSE06's highest filled and lowest empty levels at Γ, which may be a defect's, lie 4.25, 4.75, 4.73, 4.40 eV apart in the cells. It puts the six levels on each side of the gap 1.08 eV further apart, on average, than r²SCAN does.", "Tauc's line is fitted to the cells' mean r²SCAN spectrum of independent electrons, raised by that much, where α is 30,000 to 200,000 cm⁻¹. α first reaches 10,000 cm⁻¹ at 4.65 eV and 100,000 cm⁻¹ at 5.15 eV.", "The cells' own indices are 2.073, 2.092, 2.007, 2.109, and those cells' mean density is 6.193 g/cm³."]}, "run_times": ["melt and quench on the learned potential PET-MAD-S 1.6 (with VASP's single points, to correct its pressure), 6 runs (97 to 104 atoms): 8,147 to 10,231 s each on 4 vCPUs (AMD EPYC).", "r²SCAN+rVV10 relaxation in VASP, 6 runs (97 to 104 atoms): 655 to 2,256 s each on 16 vCPUs (AMD EPYC, Intel Xeon).", "r²SCAN response to a field in VASP, 4 runs (97 to 104 atoms): 1,702 to 5,662 s each on 16 vCPUs (AMD EPYC, Intel Xeon).", "r²SCAN+rVV10 force constants in VASP, 4 runs (97 to 104 atoms): 807 to 1,338 s each on 16 vCPUs (AMD EPYC, Intel Xeon).", "r²SCAN+rVV10 elastic constants in VASP, 6 runs (97 to 104 atoms): 1,536 to 2,713 s each on 16 vCPUs (AMD EPYC, Intel Xeon).", "HSE06 levels in VASP, 4 runs (97 to 104 atoms): 220 to 402 s each on 16 vCPUs (AMD EPYC).", "r²SCAN optical spectrum in VASP, 4 runs (97 to 104 atoms): 590 to 712 s each on 16 vCPUs (AMD EPYC, Intel Xeon).", "r²SCAN response to a field in VASP (again, by damped steps, as the Born charges had missed their sum rule), 2 runs (98 to 104 atoms): 3,016 to 5,823 s each on 16 vCPUs (AMD EPYC, Intel Xeon)."]}